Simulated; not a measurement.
{"formula": "C13H13ClN2OS", "space_group": "P-1", "property": "orbital make-up of the electronic states", "method": {"name": "r²SCAN+rVV10, with Löwdin's projections of the states", "program": "our DFT code", "known_error": "In our tests on 61 crystals, our DFT code and VASP agreed within 0.05 eV on a centre and 1 point on a share nine times in ten, but another choice of orbitals often changes a share by 10 to 60% of itself, and typically moves a centre by 0.1 eV, or by 0.3 for an early metal's d and 0.7 for a metal's p."}, "notes": ["Our DFT code projects the states on free atoms' orbitals, made orthogonal by Löwdin's method, and our own script averages over energy, so counts and shares are approximate.", "A shell's centre is the mean energy of the middle 80% of its filled states, over all its element's atoms, and its marks are the means around their 10% and 90% points. Its count includes its share of the bonds, so a formally empty shell has one too.", "Energies are from the valence-band top, and states are counted down to −12 eV. A shell may have gaps between its marks, so its centre is a mean and needn't be a level. Weight in a distant band can pull a mark far out, and the centre too.", "The shares of the highest filled and the lowest empty state are means over any states that are degenerate with them. Those within 0.3 eV can differ, since a flatter band nearby can outweigh that state.", "The rest of the states lies in shells that aren't named, such as most elements' outer s, or in no orbital, as between the atoms.", "The remaining notes are on the crystal's structure and ground state.", "In a crystal of molecules, the gap in r²SCAN+rVV10 was typically 35 to 45% narrower than by G₀W₀ in our tests."], "caution": "Some of these results are doubtful; see the notes after them.", "values": {"filled_shells": {"C 2p": {"electrons_per_atom": 2.7, "centre_eV": -5.11, "lower_mark_eV": -9.2, "upper_mark_eV": -1.3}, "H 1s": {"electrons_per_atom": 0.6, "centre_eV": -5.7, "lower_mark_eV": -9.7, "upper_mark_eV": -3.4}, "O 2p": {"electrons_per_atom": 4.6, "centre_eV": -3.32, "lower_mark_eV": -7.2, "upper_mark_eV": -0.5}, "N 2p": {"electrons_per_atom": 3.5, "centre_eV": -5.92, "lower_mark_eV": -10.5, "upper_mark_eV": -0.8}, "S 3p": {"electrons_per_atom": 4.4, "centre_eV": -1.28, "lower_mark_eV": -4.9, "upper_mark_eV": -0.1}, "Cl 3p": {"electrons_per_atom": 5.1, "centre_eV": -3.31, "lower_mark_eV": -6.6, "upper_mark_eV": -1.6}}, "shares_within_0.3_eV_of_the_valence_band_top_percent": {"S 3p": 41, "C 2p": 32, "N 2p": 15, "O 2p": 8, "H 1s": 2, "Cl 3p": 1, "the rest": 2}, "shares_within_0.3_eV_of_the_conduction_band_bottom_percent": {"C 2p": 65, "O 2p": 12, "S 3p": 8, "N 2p": 7, "H 1s": 5, "the rest": 4}, "shares_of_the_highest_filled_state_percent": {"S 3p": 39, "C 2p": 36, "N 2p": 14, "O 2p": 7, "Cl 3p": 2, "H 1s": 1, "the rest": 2}, "shares_of_the_lowest_empty_state_percent": {"C 2p": 65, "O 2p": 11, "S 3p": 9, "H 1s": 5, "N 2p": 5, "the rest": 5}}, "structure": {"cell": {"a": 7.221, "b": 8.055, "c": 12.473, "alpha": 73.33, "beta": 88.93, "gamma": 70.34}, "sites": [["C", "2i", -0.007, 0.112, 0.111], ["C", "2i", 0.0723, 0.982, 0.2141], ["C", "2i", 0.1174, 0.1797, 0.0391], ["C", "2i", 0.1903, 0.6281, 0.6933], ["C", "2i", 0.2741, 0.9173, 0.2452], ["C", "2i", 0.3486, 0.4879, 0.3168], ["C", "2i", 0.3191, 0.1181, 0.0684], ["C", "2i", 0.3194, 0.2262, 0.5828], ["C", "2i", 0.3264, 0.4663, 0.6622], ["C", "2i", 0.3591, 0.7699, 0.3568], ["C", "2i", 0.4225, 0.3214, 0.2754], ["C", "2i", 0.3965, 0.9858, 0.1709], ["C", "2i", 0.4727, 0.5864, 0.3377], ["H", "2i", 0.0234, 0.0708, 0.7285], ["H", "2i", 0.039, 0.6312, 0.6872], ["H", "2i", 0.1635, 0.84, 0.914], ["H", "2i", 0.0816, 0.4008, 0.6337], ["H", "2i", 0.229, 0.6206, 0.779], ["H", "2i", 0.2363, 0.7562, 0.4068], ["H", "2i", 0.1956, 0.7585, 0.6379], ["H", "2i", 0.2985, 0.2781, 0.2648], ["H", "2i", 0.4162, 0.9245, 0.4559], ["H", "2i", 0.4137, 0.1725, 0.0111], ["H", "2i", 0.4844, 0.3545, 0.1946], ["H", "2i", 0.4454, 0.0627, 0.8071], ["H", "2i", 0.538, 0.2063, 0.3333], ["O", "2i", 0.171, 0.5472, 0.3313], ["N", "2i", 0.2311, 0.3633, 0.6306], ["N", "2i", 0.4863, 0.8225, 0.4202], ["S", "2i", 0.1824, 0.1316, 0.5289], ["Cl", "2i", 0.0204, 0.3402, 0.9096]], "relaxed_in": "r²SCAN+rVV10", "starting_structure": "a measured one from the Crystallography Open Database"}, "ground_state": {"method": "r²SCAN+rVV10", "program": "our DFT code", "energy_above_hull_meV_per_atom": 219, "magnetic_order": "none"}, "notes_on_the_results": {"notes": ["What a shell has below the lowest energy that is counted, as in the 2s bands of N, O and F, is left out, so its count can be short. That limit may run through a band here, so the marks and centres of N 2p may depend on it.", "The remaining notes are on the crystal's structure and ground state.", "Its volume ends 7% smaller than in the measured structure from which it began. The calculation leaves out thermal and zero-point expansion."]}, "run_times": {"this_property": ["Our DFT code, r²SCAN+rVV10 single point with density of states (62 atoms, 48 k-points, 320-point k-mesh for the density of states): 2.3 min on 16 vCPUs (AMD EPYC)."]}}